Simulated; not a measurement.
{"material": "amorphous SiO₂/largely crystalline HfO₂ with an oxide layer of 75% Al and 25% Sn", "family": "dipole layers between amorphous silica and largely crystalline hafnia", "design": {"dopant": "Sn", "codopant": "Al", "share": 75}, "added_cations_1e14_per_cm2": {"Al": 5.44, "Sn": 1.81}, "method": "Learned potentials made this structure. NEP89 quenched the two films, and PET-MAD relaxed them, and then, with every mass set to 25 u, melted the middle of the stack at 5000 K, held it at 3200 K for 4.5 ps, cooled it to 1400 K in 9 ps and then to 100 K, and relaxed it. r²SCAN at 500 eV (PAW, Γ point, dipole correction) then relaxed it for up to 12 steps, towards 0.12 eV/Å. Atoms tagged 0 stayed where the potentials put them, and those tagged 2 moved as one body. The undoped stacks' and crystalline oxides' values were calculated beforehand in the DFT code, with the same PAW files. A threshold shift is the vacuum step of a blank, which is the same stack with a layer of HfO₂, less this stack's.", "check_against_measurements": "This method missed its check: for six elements, differences between mean shifts were 0.32 V off, where 0.25 was allowed and predicting no change gives 0.44. That supports a large change's direction, and not its size. The other quantities are unchecked. Measured with Al alone, in other stacks: +40 mV for each 10¹⁴/cm² (Suarez-Segovia et al., IEEE Electron Device Letters), and +0.12 V for 0.56 nm of its oxide (Zheng et al., IEEE Transactions on Electron Devices, 2022). No measured shift was compared for Sn.", "limits": "There is no silicon channel, gate metal or fixed charge, and the layer was put at the interface by hand. The potentials have no explicit long-range electrostatics. PET-MAD's energies favour large dipoles more than r²SCAN's do, so it probably exaggerates differences between layers. The slab's free faces can set its gap. The melt's height is fixed by an assumed volume for each oxide, which the added thickness mostly repeats.", "note": "This is one small glass. Its step scatters from glass to glass by 0.6 to 1.2 V, depending on the layer, so only the mean of many is a prediction. A state's shares are as the DFT code divides it among the atoms, and another division would give other shares.", "zero_of_the_shifts": "The blank only adds HfO₂ to HfO₂, which should shift nothing, yet its vacuum step lies 0.26 ± 0.05 V from that of the stack with no layer, for an unknown cause. So the zero of these shifts is unsure by about that much, and those from the blank were mostly more negative than the measured ones. This layer's mean shift is negative from the blank and positive from the stack with no layer, so the calculation doesn't show which way it moves a threshold.", "threshold_shift_of_all_cells_V": {"mean": -0.05, "standard_error": 0.076, "cells": 117, "mean_from_the_stack_with_no_layer": 0.253}, "r2SCAN": {"vacuum_step_hafnia_less_silica_eV": -1.508, "slab_gap_eV": 3.305, "highest_filled_state_shares": {"Si": 0.0, "O": 0.95, "Hf": 0.02, "Al": 0.03, "Sn": 0.0}, "lowest_empty_state_shares": {"Si": 0.05, "O": 0.56, "Hf": 0.04, "Al": 0.02, "Sn": 0.33}, "threshold_shift_V": 0.26, "largest_force_left_eV_per_angstrom": 0.051, "dopants": {"Al": {"effective_coordination_number": 4.34, "oxygen_bond_angstrom": 1.805, "share_of_its_oxygens_on_Si": 0.23, "share_of_its_oxygens_on_Hf": 0.73}, "Sn": {"effective_coordination_number": 5.25, "oxygen_bond_angstrom": 2.063, "share_of_its_oxygens_on_Si": 0.7, "share_of_its_oxygens_on_Hf": 0.3}}, "Si_O_Si_bridges": 41, "oxygens_on_one_Si": 14, "O_O_bonds": 0}, "structure_from_the_learned_potentials": {"cell_angstrom": [10.5, 10.5, 29.0], "elements": "Si O O O O O O Si O Si O O Si O Si Si O O O O O O O Si O Si Si Si O Si O O Si O Si O O O Si Si O O O O O O Si Si O O O O O O Si Si O O O O O Si Si O O O O Si O Si O Si Hf O O Hf O O Hf Hf Hf O O Hf O O Hf O O O O O O Hf Hf O O Hf O O O O O O O O Hf O O Hf O O Hf Hf O O Hf O O O O O O Hf O Hf O O O Hf O O O Hf Hf Hf Hf O O O O O Hf Hf O O Al Sn O O Al Al O O Al O O O Al O O Al Sn O O", "tags": "111010101010111010011001010101100011111010010110000111001101001101000001211112221112221121212212111211121112221221221211222121111212212121212222111111111111111111111", "positions_angstrom": [[7.218, 2.472, 16.405], [2.361, 7.621, 11.745], [0.36, 5.786, 14.048], [4.388, 4.452, 6.313], [0.263, 9.174, 11.814], [7.135, 4.186, 6.246], [2.889, 2.504, 11.897], [8.097, 5.47, 6.622], [6.804, 2.732, 12.394], [2.338, 1.19, 6.057], [6.625, 1.363, 10.015], [5.652, 2.505, 7.69], [5.39, 7.362, 9.917], [6.883, 6.701, 10.076], [9.379, 6.085, 13.477], [0.326, 8.301, 8.682], [8.219, 9.646, 11.282], [5.387, 7.601, 8.291], [7.51, 8.94, 7.224], [6.343, 9.845, 13.097], [3.754, 5.826, 12.938], [2.685, 3.723, 8.025], [7.8, 0.941, 7.815], [1.62, 3.39, 11.372], [9.202, 10.196, 5.669], [7.384, 4.162, 12.045], [0.176, 9.542, 6.0], [3.059, 6.191, 11.485], [9.549, 5.746, 5.921], [3.425, 1.197, 11.114], [9.161, 7.16, 12.276], [5.148, 8.707, 6.029], [6.307, 1.23, 8.462], [0.181, 9.492, 7.614], [1.71, 8.977, 11.132], [6.315, 5.338, 12.391], [9.619, 8.061, 9.754], [4.182, 6.326, 10.319], [7.319, 5.308, 9.33], [5.132, 10.328, 6.285], [7.713, 2.479, 18.027], [1.743, 5.409, 6.085], [5.978, 4.854, 8.527], [2.05, 4.959, 11.189], [0.517, 6.892, 7.892], [3.529, 1.679, 9.578], [5.238, 5.744, 13.512], [0.481, 6.482, 6.318], [0.49, 7.967, 5.532], [2.345, 2.781, 5.6], [3.814, 0.568, 5.74], [5.138, 8.562, 11.059], [1.639, 8.685, 9.541], [0.431, 3.17, 12.39], [2.765, 4.144, 6.455], [6.256, 7.944, 6.96], [7.823, 4.319, 10.505], [3.814, 9.504, 13.502], [8.501, 5.274, 8.197], [4.836, 0.62, 11.658], [6.557, 0.323, 5.622], [7.849, 10.387, 6.553], [4.904, 9.61, 12.33], [2.478, 10.386, 11.285], [1.267, 0.123, 5.428], [1.19, 2.757, 9.911], [5.297, 0.058, 7.911], [2.272, 2.344, 8.771], [1.971, 1.234, 7.641], [5.749, 4.013, 7.136], [7.004, 6.656, 6.342], [9.35, 8.519, 11.311], [9.926, 2.187, 23.137], [6.945, 7.552, 16.671], [3.185, 4.154, 16.145], [0.283, 5.709, 19.466], [1.787, 7.247, 19.804], [3.528, 3.936, 23.564], [2.085, 7.434, 22.042], [4.676, 5.684, 23.13], [1.564, 5.341, 15.642], [9.822, 0.594, 19.963], [5.784, 7.01, 14.374], [9.924, 5.686, 23.145], [5.926, 5.685, 21.545], [5.968, 0.434, 23.511], [3.042, 4.054, 18.273], [1.812, 3.998, 19.9], [8.776, 7.437, 23.572], [6.761, 5.123, 17.771], [8.779, 0.443, 23.572], [8.441, 6.336, 14.757], [8.777, 3.935, 23.567], [4.674, 9.182, 23.136], [0.207, 9.291, 19.524], [0.675, 9.18, 21.56], [10.137, 1.44, 17.681], [5.97, 2.156, 19.452], [9.136, 5.775, 18.048], [0.719, 3.938, 23.51], [6.915, 7.22, 19.776], [7.967, 3.728, 15.669], [7.127, 4.035, 19.952], [3.203, 9.183, 21.748], [1.398, 5.412, 17.725], [4.614, 3.791, 19.485], [6.441, 8.871, 15.066], [8.455, 2.187, 21.748], [0.719, 0.436, 23.51], [7.341, 7.436, 22.038], [10.428, 1.082, 14.994], [3.527, 7.434, 23.562], [9.926, 9.186, 23.147], [6.959, 5.654, 15.8], [8.454, 9.188, 21.761], [3.2, 5.685, 21.747], [0.569, 2.16, 19.43], [0.682, 2.185, 21.554], [4.474, 1.238, 18.707], [7.233, 0.65, 19.774], [0.674, 5.689, 21.558], [3.206, 2.183, 21.753], [5.968, 3.941, 23.51], [3.016, 0.106, 18.061], [3.528, 0.432, 23.566], [2.677, 7.51, 17.908], [9.749, 7.494, 19.715], [9.802, 3.798, 19.401], [1.351, 9.119, 17.924], [7.342, 0.437, 22.044], [2.431, 7.045, 15.974], [8.453, 5.688, 21.757], [5.967, 7.431, 23.506], [8.163, 7.586, 18.324], [7.339, 3.938, 22.038], [5.67, 5.576, 19.455], [4.674, 2.184, 23.143], [0.584, 3.407, 15.531], [5.928, 2.191, 21.56], [8.896, 9.449, 18.232], [0.718, 7.437, 23.52], [5.929, 9.18, 21.553], [2.09, 3.934, 22.038], [2.091, 0.433, 22.039], [2.404, 0.526, 16.125], [8.763, 4.527, 12.983], [8.272, 4.225, 18.557], [9.888, 2.842, 13.981], [4.01, 5.976, 18.399], [1.876, 0.406, 19.811], [4.47, 3.188, 15.331], [0.915, 1.71, 16.367], [8.342, 9.217, 14.853], [7.7, 1.052, 15.894], [8.865, 0.319, 14.787], [5.399, 4.632, 14.713], [4.025, 1.866, 14.394], [1.947, 2.346, 17.848], [3.753, 0.23, 14.887], [3.971, 8.911, 18.157], [8.71, 1.266, 13.251], [8.65, 0.701, 18.598], [7.265, 0.834, 11.826], [5.088, 10.026, 15.813], [5.643, 2.757, 16.576]]}, "structure_after_r2SCAN": {"cell_angstrom": [10.5, 10.5, 29.0], "elements": "Si O O O O O O Si O Si O O Si O Si Si O O O O O O O Si O Si Si Si O Si O O Si O Si O O O Si Si O O O O O O Si Si O O O O O O Si Si O O O O O Si Si O O O O Si O Si O Si Hf O O Hf O O Hf Hf Hf O O Hf O O Hf O O O O O O Hf Hf O O Hf O O O O O O O O Hf O O Hf O O Hf Hf O O Hf O O O O O O Hf O Hf O O O Hf O O O Hf Hf Hf Hf O O O O O Hf Hf O O Al Sn O O Al Al O O Al O O O Al O O Al Sn O O", "tags": "111010101010111010011001010101100011111010010110000111001101001101000001211112221112221121212212111211121112221221221211222121111212212121212222111111111111111111111", "positions_angstrom": [[7.401, 2.233, 16.206], [2.367, 7.564, 11.738], [0.494, 5.672, 13.847], [4.388, 4.452, 6.313], [0.27, 9.117, 11.827], [7.135, 4.186, 6.246], [2.855, 2.458, 11.903], [8.097, 5.47, 6.622], [6.855, 2.678, 12.377], [2.338, 1.19, 6.057], [6.632, 1.341, 10.014], [5.652, 2.505, 7.69], [5.393, 7.303, 9.894], [6.894, 6.666, 10.069], [9.488, 5.996, 13.364], [0.326, 8.301, 8.682], [8.235, 9.605, 11.263], [5.387, 7.601, 8.291], [7.51, 8.94, 7.224], [6.354, 9.804, 13.041], [3.779, 5.744, 12.916], [2.685, 3.723, 8.025], [7.8, 0.941, 7.815], [1.58, 3.336, 11.368], [9.202, 10.196, 5.669], [7.418, 4.099, 11.967], [0.176, 9.542, 6.0], [3.053, 6.13, 11.471], [9.549, 5.746, 5.921], [3.408, 1.16, 11.11], [9.181, 7.094, 12.213], [5.148, 8.707, 6.029], [6.307, 1.23, 8.462], [0.181, 9.492, 7.614], [1.716, 8.93, 11.14], [6.302, 5.25, 12.236], [9.618, 8.056, 9.734], [4.18, 6.275, 10.308], [7.329, 5.28, 9.318], [5.132, 10.328, 6.285], [7.894, 2.329, 17.811], [1.743, 5.409, 6.085], [5.978, 4.854, 8.527], [2.034, 4.904, 11.196], [0.517, 6.892, 7.892], [3.522, 1.675, 9.586], [5.295, 5.652, 13.408], [0.481, 6.482, 6.318], [0.49, 7.967, 5.532], [2.345, 2.781, 5.6], [3.814, 0.568, 5.74], [5.158, 8.51, 11.009], [1.641, 8.654, 9.547], [0.378, 3.09, 12.364], [2.765, 4.144, 6.455], [6.256, 7.944, 6.96], [7.848, 4.237, 10.43], [3.856, 9.36, 13.427], [8.501, 5.274, 8.197], [4.828, 0.561, 11.611], [6.557, 0.323, 5.622], [7.849, 10.387, 6.553], [4.927, 9.549, 12.259], [2.465, 10.35, 11.288], [1.267, 0.123, 5.428], [1.17, 2.727, 9.895], [5.297, 0.058, 7.911], [2.272, 2.344, 8.771], [1.971, 1.234, 7.641], [5.749, 4.013, 7.136], [7.004, 6.656, 6.342], [9.361, 8.48, 11.295], [10.059, 1.996, 22.909], [7.043, 7.394, 16.522], [3.347, 3.968, 15.927], [0.441, 5.532, 19.242], [1.941, 7.048, 19.588], [3.661, 3.745, 23.336], [2.219, 7.244, 21.814], [4.81, 5.493, 22.902], [1.744, 5.187, 15.402], [9.962, 0.419, 19.745], [5.921, 6.903, 14.238], [10.057, 5.496, 22.918], [6.059, 5.494, 21.317], [6.101, 0.243, 23.283], [3.186, 3.89, 18.054], [1.963, 3.836, 19.677], [8.91, 7.247, 23.344], [6.92, 4.907, 17.538], [8.913, 0.252, 23.344], [8.662, 6.203, 14.735], [8.91, 3.744, 23.339], [4.808, 8.991, 22.908], [0.361, 9.129, 19.296], [0.809, 8.989, 21.332], [10.297, 1.258, 17.484], [6.122, 1.974, 19.227], [9.277, 5.593, 17.844], [0.852, 3.747, 23.282], [7.073, 7.026, 19.559], [8.188, 3.414, 15.366], [7.275, 3.861, 19.729], [3.337, 8.992, 21.52], [1.556, 5.268, 17.494], [4.771, 3.611, 19.238], [6.553, 8.766, 14.961], [8.588, 1.997, 21.52], [0.853, 0.246, 23.282], [7.474, 7.246, 21.811], [10.538, 0.958, 14.833], [3.661, 7.244, 23.335], [10.06, 8.995, 22.919], [7.098, 5.538, 15.63], [8.587, 8.998, 21.533], [3.333, 5.494, 21.519], [0.717, 1.985, 19.214], [0.816, 1.995, 21.327], [4.621, 1.061, 18.499], [7.38, 0.467, 19.523], [0.807, 5.499, 21.33], [3.34, 1.993, 21.526], [6.102, 3.751, 23.283], [3.182, -0.095, 17.857], [3.662, 0.242, 23.339], [2.832, 7.321, 17.698], [9.911, 7.322, 19.5], [9.953, 3.622, 19.196], [1.51, 8.927, 17.699], [7.475, 0.247, 21.816], [2.645, 6.859, 15.754], [8.586, 5.497, 21.529], [6.101, 7.24, 23.278], [8.336, 7.418, 18.14], [7.472, 3.747, 21.81], [5.823, 5.393, 19.235], [4.808, 1.994, 22.915], [0.705, 3.289, 15.406], [6.062, 2.0, 21.332], [9.066, 9.268, 18.004], [0.851, 7.246, 23.292], [6.062, 8.99, 21.325], [2.223, 3.744, 21.81], [2.224, 0.243, 21.812], [2.524, 0.381, 15.945], [8.774, 4.502, 12.884], [8.433, 4.047, 18.358], [9.838, 2.764, 13.976], [4.177, 5.801, 18.178], [2.024, 0.221, 19.589], [4.65, 3.026, 15.134], [1.063, 1.57, 16.176], [8.459, 9.023, 14.63], [7.858, 0.752, 15.834], [9.027, 0.114, 14.632], [5.539, 4.513, 14.568], [4.212, 1.692, 14.218], [2.091, 2.194, 17.645], [3.873, 0.093, 14.764], [4.12, 8.711, 18.021], [8.728, 1.165, 13.197], [8.802, 0.517, 18.363], [7.276, 0.78, 11.802], [5.181, 9.898, 15.731], [5.842, 2.566, 16.345]]}, "run_times": ["melt and quench of 2 cells with the learned potential PET-MAD, 64 runs (165 atoms): 2,051 to 6,573 s each on 4 vCPUs (AMD EPYC, Intel Xeon).", "r²SCAN relaxation, 127 runs (165 atoms): 98 to 1,062 s each on 16 vCPUs (AMD EPYC, Intel Xeon).", "HSE06 single point, 3 runs (165 atoms): 389 to 684 s each on 16 vCPUs (AMD EPYC)."]}